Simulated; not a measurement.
{"formula": "RaMn(PO4)2", "space_group": "C2/m", "property": "magnetocrystalline anisotropy and orbital moments", "method": {"name": "r²SCAN with spin–orbit coupling, in the projected form, by second variation", "program": "dft", "known_error": "On insulators with first-row d³ or high-spin d⁵ ions in our tests, it missed the measured anisotropy by up to 0.35 meV per magnetic atom. On eight of those in the DFT code, second variation missed by up to 0.13 meV, which was half of that crystal's measured value, and gave the wrong sign for one with a tiny anisotropy. r²SCAN has no unique form for spins that can tilt. On 60 random magnets with small cells, in the DFT code but with older PAW data and coarser k-meshes, the spin–orbit part in its multicollinear form, which we trust less, differed from the projected form's by a median of 21%, and had the other sign for 6. In the projected form, second variation came within 10% of self-consistent runs for 56 of the 58 of those that had both."}, "notes": ["These values belong to the calculated collinear order, which may well not be the real one, and another order would have others.", "In the calculated order, spins are opposed in half of the Mn–Mn pairs at 4.77 Å and in all at 5.14 Å. The real crystal's pattern can be another.", "With so heavy an element, second variation can be a third off a self-consistent result.", "The anisotropy is for 0 K, and includes the dipolar energy. We haven't tested the orbital moments against measurements.", "An element's sites are numbered as they come in the structure.", "The remaining notes are on the crystal's structure and ground state.", "Nearly all the compounds of Ra from which the hull is built are copies of like elements' compounds, so a missing competing phase is likelier than usual.", "In our tests on oxides, the gap in r²SCAN with a U missed measured ones by 0.5 eV on average, and was about as often too wide as too narrow.", "r²SCAN+U can choose the wrong magnetic order, or give one to a crystal that really has none."], "structure": {"cell": {"a": 8.04, "b": 5.138, "c": 7.878, "beta": 95.29}, "sites": [["Ra", "2a", 0, 0, 0], ["Mn", "2c", 0, 0, 0.5], ["P", "4i", 0.3705, 0, 0.6902], ["O", "4i", 0.2301, 0, 0.5466], ["O", "4i", 0.3201, 0, 0.8711], ["O", "8j", 0.0178, 0.2553, 0.3278]], "relaxed_in": "r²SCAN+U (U = 1.7 eV on Mn)", "starting_structure": "a guess, made by putting other elements into another crystal's structure, with its cell estimated from like compounds, by learned potentials and a fit to DFT's volumes"}, "values": {"anisotropy_constant_MJ_per_m3": 0.04, "anisotropy_energy_meV_per_magnetic_atom": 0.04, "easy_axis": "[−0.63 0.10 1]", "hard_axis": "[0.15 1 0.06]", "direction_is_clear_of_the_known_error": false, "orbital_moments_μB": {"spins along [−0.63 0.10 1]": {"Mn": -0.017}, "spins along [1 −0.43 0.72]": {"Mn": -0.018}}}, "ground_state": {"method": "r²SCAN+U", "program": "dft", "energy_above_hull_meV_per_atom": 0, "magnetic_order": "antiferromagnetic"}, "notes_on_the_results": {"notes": ["Spin–orbit coupling is added to the collinear state by second variation. In r²SCAN the spin moments within atomic spheres are Mn ±2.44, O1 ±0.03 μB. This calculation leaves out the U, so its moments and gap differ from the ground state's. Without spin–orbit coupling, and on a rough k-mesh, the gap is about 2.4 eV.", "The easiest direction comes out as [−0.63 0.10 1]. Spins along [1 −0.43 0.72] cost 0.040 meV per magnetic atom more, and along [0.15 1 0.06], the hardest, 0.078. The barrier between the first two is K = 0.0398 MJ/m³, to within about 0.0002 from the k-points and their smearing. K is less than semilocal functionals usually miss by in an insulator, so which direction is easier isn't settled. The order has less symmetry than the crystal, and this is for the domain whose spins are reversed by the shortest step along [110] and kept by that along [1 −1 0].", "In meV per magnetic atom, the energy along [1 −0.43 0.72] less that along [−0.63 0.10 1] is made of +0.045 from spin–orbit coupling in second variation and −0.005 from the dipolar fields between the atoms (without a sample's shape). Half the change in each element's spin–orbit energy is Ra −0.003, Mn +0.039, P +0.001, O +0.009. That splits what two elements cause together equally between them, and would add up to the first part if second order were exact.", "Orbital moments are means over a site's atoms, projected on orthogonalised (Löwdin) atomic orbitals, in second variation, and positive where parallel to the atom's spin.", "The dipolar part is summed over the spin density of the run without spin–orbit coupling. It leaves out each atom's field on itself, taking an atom to be all the points that lie nearest to it. With touching spheres as the atoms, it would be −0.004 meV per magnetic atom, in place of −0.005.", "In its projected form, r²SCAN sees the spin density only along the direction that is being tested, so a tilt of the spins away from that direction has no exchange field.", "The finest k-mesh has 360 points, with a smearing of 0.05 eV. The directions are compared by their free energies at that smearing. The PAW data and the cutoff, of 594 eV, are the defaults of the DFT code."]}, "run_times": {"this_property": ["r²SCAN single point (24 atoms, 45 k-points, spin-polarised): 22 s on 8 vCPUs (Intel Xeon).", "NumPy and SciPy, dipolar sum over the spin density: 10 s on 8 vCPUs (Intel Xeon).", "r²SCAN single point with force-theorem magnetic anisotropy, continued from the converged state (24 atoms, 45 k-points, 360-point k-mesh for the non-self-consistent bands, spin-polarised): 8.2 min on 8 vCPUs (Intel Xeon).", "Together these used 70 vCPU-minutes."]}}